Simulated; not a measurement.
{"formula": "Sc3Ru3BP2", "space_group": "P-62m", "property": "Bader charges", "method": {"name": "r²SCAN, with Bader's analysis of the density", "program": "our DFT code", "known_error": "In our tests on over 100 crystals, our DFT code's and VASP's mean charges of an element differed by 0.01 e in the median, and by about 0.3 e at most, in perchlorates, where our DFT code's match a calculation with all the electrons."}, "notes": ["A Bader charge is not an oxidation state: in a salt it's usually smaller, and in an alloy it also counts how the atoms share the space.", "Our own script averages the atoms' charges, and gives any maximum of the density on a bond between two like atoms of a non-metal or metalloid to those atoms.", "Electrons between the atoms, as in an electride, count as an atom's unless the density has a maximum there."], "values": {"mean_charges_e": {"Sc": 1.61, "Ru": -0.53, "B": -0.49, "P": -1.38}, "mean_basin_volumes_Å3": {"Sc": 9.4, "Ru": 17.4, "B": 9.1, "P": 18.7}}, "structure": {"cell": {"a": 6.57, "c": 3.394}, "sites": [["Sc", "3f", 0.3932, 0, 0], ["Ru", "3g", 0.7615, 0, 0.5], ["B", "1a", 0, 0, 0], ["P", "2d", "1/3", "2/3", 0.5]], "relaxed_in": "r²SCAN", "starting_structure": "a calculated one, made by putting other elements into a structure from the Materials Project or the Crystallography Open Database and relaxing it with the learned potential PET-OMat"}, "ground_state": {"method": "r²SCAN", "program": "our DFT code", "energy_above_hull_meV_per_atom": 0, "magnetic_order": "none"}, "run_times": {"this_property": ["Our DFT code, r²SCAN single point with Bader charges (9 atoms, 960 k-points): 31 s on 4 vCPUs (AMD EPYC)."]}}